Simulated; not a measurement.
{"formula": "CuGaTe2", "space_group": "I-42d", "property": "a calculation that gave no result", "of": "the paramagnet's gap, local moments and mass enhancement, from its d electrons' repulsion", "method": {"name": "DFT+DMFT, starting from the crystal as relaxed in r²SCAN+rVV10", "program": "Quantum ESPRESSO 7.5", "settings": {"double_counting": "fixed", "kelvin": 600, "anion_u": true}, "in_general": "Dynamical mean-field theory solves open d shells' density–density repulsion by quantum Monte Carlo, without magnetic order, spin–orbit coupling or correlations between atoms. It starts from DFT, with a fixed U lowering anions' p levels. U is from linear response (±0.5 eV), and J 70% of the atom's. Gaps are mostly within 1 eV of measurement (Fe₂O₃'s is nearly doubled), γ within about threefold. Some Mott insulators stay metallic. Its bands are r²SCAN's, or PBEsol's if that loop fails, lets a d count run away or loses a high spin. In our tests its gaps on r²SCAN's and PBEsol's bands differed by up to about 0.8 eV, either way. On r²SCAN's its γ was lower in 9 of 10 metals, typically by 15%, and so further below measurement in 8. On r²SCAN's bands over a third of the high-spin oxides of Mn, Fe and Co didn't settle, and so got no values. On PBEsol's, the fluoride MnF₂'s gap is 2 to 4 eV too narrow. Quantum ESPRESSO gives the bands and U. TRIQS gives the orbitals and lattice sums, and w2dynamics the Monte Carlo, which TRIQS repeats. Our own scripts run the loop, fit the self-energy, and derive gaps, masses and γ."}, "notes": ["Its times may leave out other runs that it had begun."], "structure": {"cell": {"a": 6.002, "c": 11.954}, "sites": [["Cu", "4a", 0, 0, 0], ["Ga", "4b", 0, 0, 0.5], ["Te", "8d", 0.2382, 0.25, 0.125]], "relaxed_in": "r²SCAN+rVV10", "starting_structure": "a calculated one from the Materials Project"}, "notes_on_the_results": {"notes": ["In PBEsol without spin, the d shell of Cu has under 0.25 states in the nearest 1.5 eV of the filled bands or of the empty ones. That is this method's cut-off, so it finds no open shell to correlate."]}, "run_times": {"this_calculation": ["Quantum ESPRESSO, PBEsol ground state with its orbital projections (8 atoms): 11 s on 16 vCPUs (Intel Xeon)."]}}